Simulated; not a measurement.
{"formula": "K4TlBr5", "space_group": "Immm", "property": "refractive index and optical absorption", "method": {"name": "r²SCAN with spin–orbit coupling, by independent particles, with the shift that would give HSE06's gap without the coupling, and without excitons, local fields or phonons", "program": "dft", "known_error": "In our tests it missed 15 measured gaps of compounds of Tl, Pb or Bi by 0.4 eV on average, mostly too low, and eight refractive indices were 4% too high."}, "notes": ["Each transition is smeared by 0.1 eV, which limits how well an onset is placed.", "In our tests on five halides of Tl or Pb, HSE06's gap with the coupling was 0.4 to 1.0 eV narrower than the measured one.", "The remaining notes are on the crystal's structure and ground state.", "Without spin–orbit coupling, the gap in r²SCAN+rVV10 of a halide of Tl or Pb is typically about 10% too narrow.", "With spin–orbit coupling a gap in r²SCAN+rVV10 is usually too narrow, so it needn't be nearer the real one than the gap without."], "values": {"refractive_index_at_long_wavelengths": 1.75, "electronic_permittivity": 3.06, "refractive_index_at_589_nm": 1.8, "refractive_index_at_589_nm_by_polarisation": {"along a": 1.78, "along b": 1.83, "along c": 1.78}, "birefringence_at_long_wavelengths": 0.033, "birefringence_at_589_nm": 0.049, "abbe_number": 21, "onset_of_direct_absorption_at_1_per_μm_eV": 3.97, "onset_above_band_gap_eV": 0.04, "onset_of_direct_absorption_at_10_per_μm_eV": 4.02, "direct_absorption_at_589_nm_per_μm": 0, "efficiency_of_an_ideal_solar_cell_0.5_μm_thick_by_direct_absorption_percent": 0.0}, "structure": {"cell": {"a": 4.626, "b": 6.55, "c": 23.225}, "sites": [["K", "4i", 0, 0, 0.2012], ["K", "4i", 0, 0, 0.4004], ["Tl", "2a", 0, 0, 0], ["Br", "2d", 0.5, 0, 0.5], ["Br", "4j", 0.5, 0, 0.1024], ["Br", "4j", 0.5, 0, 0.3007]], "relaxed_in": "r²SCAN+rVV10", "starting_structure": "a calculated one from the Alexandria database"}, "ground_state": {"method": "r²SCAN+rVV10", "program": "dft", "energy_above_hull_meV_per_atom": 6, "magnetic_order": "none"}, "notes_on_the_results": {"notes": ["Every transition is moved up by 0.40 eV, which without the coupling would make the least direct gap 4.47 eV, as in HSE06. The coupling narrows r²SCAN's least direct gap by 0.51 eV, to 3.57 eV, which the shift makes 3.97 eV. It narrows r²SCAN's band gap by 0.50 eV, and the same change turns the 4.43 eV in HSE06 into 3.93 eV.", "All polarisations reach 1 per μm together, at 3.97 eV.", "Up to 11 eV, the mean ε₂, smoothed by 0.1 eV, has peaks of 1.3 at 4.1 eV, 2.4 at 5.3 eV, 3.3 at 8.2 eV and 3.3 at 10.6 eV.", "Without the coupling, by the same functional and shift, absorption would reach 1 per μm at 4.47 eV, which is 0.04 eV above its band gap of 4.43 eV; the spread between polarisations would be 0.15 eV; the index at 589 nm would be 1.78; the Abbe number would be 23.9; a film's efficiency would be 0.0%."]}, "run_times": {"this_property": ["r²SCAN single point, 2 runs (10 atoms): 10 s (25 k-points) and 23 s (120 k-points) on 4 vCPUs (Intel Xeon).", "r²SCAN single point with band energies, 4 runs (10 atoms, 25 k-points): from 12 s (bands at 17 k-points) to 29 s (bands at 42 k-points) on 4 vCPUs (Intel Xeon), summing to 88 s.", "r²SCAN single point with band energies (10 atoms, 25 k-points, bands at 68 k-points): 7 s on 16 vCPUs (Intel Xeon).", "HSE06 single point with band energies (10 atoms, 15 k-points, bands at 8 k-points): 17 s on 16 vCPUs (Intel Xeon).", "r²SCAN+SOC single point with band energies (10 atoms, 25 k-points, with a search for the band edges over many further k-points): 13 s on 16 vCPUs (Intel Xeon).", "r²SCAN+SOC single point with independent-particle optics (10 atoms, 100 k-points, 2,700-point k-mesh for the optics, 206 bands): 8.3 min on 16 vCPUs (Intel Xeon).", "r²SCAN single point with independent-particle optics (10 atoms, 100 k-points, 2,700-point k-mesh for the optics, 103 bands): 63 s on 16 vCPUs (Intel Xeon).", "r²SCAN single point with independent-particle optics (10 atoms, 48 k-points, 24-point k-mesh for the optics, 103 bands, k·p interpolation between the k-points): 81 s on 4 vCPUs (Intel Xeon).", "Together these used 2.9 vCPU-hours."]}}